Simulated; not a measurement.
{"material": "amorphous SiO₂/largely crystalline HfO₂ with an oxide layer of 50% Gd and 50% Ge", "family": "dipole layers between amorphous silica and largely crystalline hafnia", "design": {"dopant": "Ge", "codopant": "Gd", "share": 50}, "added_cations_1e14_per_cm2": {"Gd": 3.63, "Ge": 3.63}, "method": "Learned potentials made this structure. NEP89 quenched the two films, and PET-MAD relaxed them, and then, with every mass set to 25 u, melted the middle of the stack at 5000 K, held it at 3200 K for 4.5 ps, cooled it to 1400 K in 9 ps and then to 100 K, and relaxed it. r²SCAN in VASP at 420 eV (PAW, Γ point, dipole correction) then relaxed it for up to 12 steps, towards 0.12 eV/Å. Atoms tagged 0 stayed where the potentials put them, and those tagged 2 moved as one body. A threshold shift is the vacuum step of a blank, which is the same stack with a layer of HfO₂, less this stack's. The learned potential is poor for open 4f shells, so it melted Y in place of Gd, and only the DFT relaxation tells the two apart. There Gd is trivalent, with its 4f electrons held in the core, so their levels are left out of the gap. Our DFT code has no PAW file of Eu, Gd or Yb with 4f in the core, so VASP calculated these cells. The undoped ones are our DFT code's.", "check_against_measurements": "This method missed its check: for six elements, differences between mean shifts were 0.32 V off, where 0.25 was allowed and predicting no change gives 0.44. That supports a large change's direction, and not its size. The other quantities are unchecked. Measured with Gd alone, in other stacks: about −0.35 V from a cap of unknown dose, though +0.11 V without the gate's silicon overlayer (Caraveo-Frescas et al., Applied Physics Letters, 2012). No measured shift was compared for Ge.", "limits": "There is no silicon channel, gate metal or fixed charge, and the layer was put at the interface by hand. The potentials have no explicit long-range electrostatics. PET-MAD's energies favour large dipoles more than r²SCAN's do, so it probably exaggerates differences between layers. The slab's free faces can set its gap. The melt's height is fixed by an assumed volume for each oxide, which the added thickness mostly repeats.", "note": "This is one small glass. Its step scatters from glass to glass by 0.6 to 1.2 V, depending on the layer, so only the mean of many is a prediction. A state's shares are of its weight inside VASP's PAW spheres, and another division would give other shares.", "zero_of_the_shifts": "The blank only adds HfO₂ to HfO₂, which should shift nothing, yet its vacuum step lies 0.26 ± 0.05 V from that of the stack with no layer, for an unknown cause. So the zero of these shifts is unsure by about that much, and those from the blank were mostly more negative than the measured ones.", "threshold_shift_of_all_cells_V": {"mean": -0.28, "standard_error": 0.069, "cells": 125, "mean_from_the_stack_with_no_layer": -0.024}, "r2SCAN": {"vacuum_step_hafnia_less_silica_eV": -1.386, "slab_gap_eV": 3.98, "highest_filled_state_shares": {"Si": 0.0, "O": 0.94, "Hf": 0.06, "Ge": 0.0, "Gd": 0.0}, "lowest_empty_state_shares": {"Si": 0.0, "O": 0.21, "Hf": 0.75, "Ge": 0.02, "Gd": 0.03}, "threshold_shift_V": 0.119, "largest_force_left_eV_per_angstrom": 0.117, "dopants": {"Gd": {"effective_coordination_number": 4.98, "oxygen_bond_angstrom": 2.292, "share_of_its_oxygens_on_Si": 0.44, "share_of_its_oxygens_on_Hf": 0.56}, "Ge": {"effective_coordination_number": 4.16, "oxygen_bond_angstrom": 1.779, "share_of_its_oxygens_on_Si": 0.06, "share_of_its_oxygens_on_Hf": 0.88}}, "Si_O_Si_bridges": 43, "oxygens_on_one_Si": 10, "O_O_bonds": 0}, "structure_from_the_learned_potentials": {"cell_angstrom": [10.5, 10.5, 29.0], "elements": "Si O Si O O O O O O Si O O Si O O O Si O O O Si O O O Si O O O O O Si O Si Si Si Si Si Si O O O O O Si Si O O O Si O O Si O Si Si O O Si O Si O O O O Si O O O O O Si O O O O Hf O O O O Hf O O Hf O Hf Hf O O O O O Hf O Hf O Hf O Hf Hf Hf O Hf O Hf O Hf O Hf O O Hf O O Hf O Hf O O O O O O Hf Hf Hf Hf O O O O Hf O O O O O O O O O Hf O O Ge O O O O O Gd Gd O O O Ge O O O O O Ge Gd Ge Gd O", "tags": "1101011001111011100000001111101011110001110010010010100110011011100100011222211212221212111121121112121222112221121122111211122112222222111122121111111111111111111111", "positions_angstrom": [[8.142, 10.233, 13.619], [8.472, 0.806, 12.429], [9.562, 9.841, 6.317], [0.181, 6.887, 11.109], [8.583, 8.67, 5.709], [8.098, 6.238, 12.464], [0.788, 1.54, 11.495], [3.155, 3.699, 7.872], [9.185, 4.072, 5.613], [5.026, 4.425, 10.5], [2.524, 0.136, 9.856], [0.772, 9.51, 11.446], [8.187, 8.354, 9.319], [2.905, 9.26, 7.605], [4.541, 8.903, 9.643], [5.418, 3.19, 9.533], [3.005, 9.215, 9.199], [1.441, 1.63, 7.308], [7.373, 2.01, 5.792], [2.531, 6.176, 7.322], [7.741, 3.559, 6.244], [5.068, 5.57, 7.602], [2.299, 7.861, 5.382], [6.284, 1.317, 8.064], [1.748, 0.282, 11.287], [1.145, 3.141, 9.582], [9.75, 8.771, 9.407], [4.671, 4.012, 12.076], [5.397, 10.192, 11.821], [8.574, 0.166, 7.334], [5.741, 9.017, 10.745], [7.752, 3.458, 7.899], [4.075, 10.038, 12.777], [6.805, 2.571, 8.945], [5.88, 3.802, 13.314], [8.204, 2.254, 11.713], [7.122, 0.737, 6.807], [2.515, 6.272, 5.705], [0.587, 4.054, 7.328], [2.126, 1.836, 18.449], [7.126, 3.029, 12.636], [3.825, 5.282, 9.794], [2.121, 0.061, 5.404], [1.067, 1.28, 5.739], [7.182, 6.456, 11.143], [4.037, 5.784, 5.228], [10.129, 0.573, 5.405], [1.913, 8.098, 9.61], [3.575, 5.255, 8.157], [0.416, 9.106, 6.829], [6.463, 5.111, 10.683], [7.108, 8.424, 6.408], [5.98, 7.528, 11.419], [5.492, 5.781, 6.042], [1.964, 9.177, 6.279], [7.68, 2.057, 10.2], [2.823, 5.591, 14.553], [1.657, 3.068, 8.044], [7.347, 8.009, 7.968], [0.59, 3.08, 11.103], [8.161, 6.885, 9.98], [6.373, 9.893, 6.249], [6.299, 5.193, 13.982], [3.468, 8.579, 12.462], [0.5, 8.263, 10.408], [0.985, 2.749, 5.03], [1.237, 5.369, 5.157], [9.497, 3.281, 11.527], [6.233, 7.219, 5.776], [6.572, 4.59, 5.716], [0.334, 4.105, 5.727], [7.19, 9.387, 10.097], [6.968, 0.654, 17.348], [2.287, 8.181, 22.149], [0.524, 3.248, 23.965], [4.036, 7.067, 22.436], [5.782, 5.661, 21.95], [9.39, 6.798, 18.187], [4.078, 0.052, 19.785], [7.54, 0.441, 23.901], [6.024, 0.68, 19.103], [4.032, 3.252, 23.963], [0.53, 0.439, 23.907], [4.03, 1.816, 22.438], [0.743, 4.354, 19.945], [0.536, 7.065, 22.443], [1.741, 5.31, 16.228], [7.528, 3.25, 23.96], [5.219, 7.488, 14.878], [0.814, 7.816, 13.711], [0.617, 6.894, 20.233], [10.232, 9.146, 16.704], [9.278, 4.4, 23.538], [7.542, 1.345, 20.206], [7.532, 7.761, 18.499], [2.274, 0.404, 21.953], [9.292, 0.213, 19.862], [4.88, 1.974, 17.846], [9.443, 5.611, 19.873], [2.278, 4.399, 23.538], [0.674, 7.946, 18.245], [5.78, 2.932, 22.143], [8.762, 0.205, 16.476], [4.028, 5.691, 23.904], [0.526, 1.814, 22.436], [4.042, 8.5, 23.964], [7.23, 7.043, 14.159], [3.802, 7.071, 20.256], [5.781, 4.401, 23.532], [7.536, 8.5, 23.962], [5.786, 8.184, 22.141], [4.305, 8.522, 18.999], [1.748, 2.147, 14.819], [9.279, 5.66, 21.957], [2.426, 5.502, 19.911], [0.413, 4.506, 14.686], [9.289, 9.652, 23.534], [9.29, 8.182, 22.149], [7.736, 6.791, 20.219], [0.426, 9.506, 19.735], [7.365, 8.234, 16.303], [0.541, 8.497, 23.97], [3.228, 4.016, 16.73], [0.023, 2.91, 18.75], [2.059, 0.232, 19.724], [7.531, 1.816, 22.432], [5.789, 9.649, 23.533], [9.666, 1.172, 18.104], [6.194, 9.178, 19.372], [5.783, 0.408, 21.95], [7.527, 5.693, 23.91], [7.536, 7.067, 22.437], [4.033, 0.441, 23.906], [2.277, 2.928, 22.152], [9.284, 0.407, 21.946], [2.272, 5.656, 21.954], [1.972, 6.235, 18.107], [0.564, 3.714, 17.003], [4.68, 9.583, 16.994], [2.427, 9.07, 18.465], [0.53, 5.689, 23.915], [2.287, 9.65, 23.538], [8.562, 9.407, 18.589], [9.278, 2.934, 22.144], [0.296, 2.86, 15.396], [0.43, 1.545, 20.334], [8.88, 3.935, 19.032], [4.302, 10.184, 14.364], [9.478, 9.824, 14.528], [7.282, 0.434, 14.827], [10.323, 5.894, 12.877], [5.361, 1.057, 15.691], [9.128, 6.904, 14.819], [7.474, 8.818, 13.255], [1.216, 7.346, 16.146], [3.473, 2.974, 18.094], [9.389, 1.916, 15.568], [3.613, 3.956, 19.528], [1.358, 4.133, 12.051], [2.932, 0.644, 12.365], [5.494, 7.217, 17.843], [10.321, 8.22, 15.119], [2.965, 7.771, 14.297], [5.602, 8.258, 16.365], [2.84, 3.554, 13.607], [5.001, 2.843, 14.299]]}, "structure_after_r2SCAN": {"cell_angstrom": [10.5, 10.5, 29.0], "elements": "Si O Si O O O O O O Si O O Si O O O Si O O O Si O O O Si O O O O O Si O Si Si Si Si Si Si O O O O O Si Si O O O Si O O Si O Si Si O O Si O Si O O O O Si O O O O O Si O O O O Hf O O O O Hf O O Hf O Hf Hf O O O O O Hf O Hf O Hf O Hf Hf Hf O Hf O Hf O Hf O Hf O O Hf O O Hf O Hf O O O O O O Hf Hf Hf Hf O O O O Hf O O O O O O O O O Hf O O Ge O O O O O Gd Gd O O O Ge O O O O O Ge Gd Ge Gd O", "tags": "1101011001111011100000001111101011110001110010010010100110011011100100011222211212221212111121121112121222112221121122111211122112222222111122121111111111111111111111", "positions_angstrom": [[7.992, 10.206, 13.709], [8.358, 0.764, 12.509], [9.562, 9.841, 6.317], [0.14, 6.859, 11.137], [8.583, 8.67, 5.709], [8.03, 6.235, 12.494], [0.755, 1.516, 11.488], [3.155, 3.699, 7.872], [9.185, 4.072, 5.613], [4.971, 4.387, 10.513], [2.496, 0.099, 9.882], [0.725, 9.472, 11.447], [8.141, 8.321, 9.343], [2.905, 9.26, 7.605], [4.49, 8.844, 9.66], [5.393, 3.186, 9.515], [2.967, 9.185, 9.201], [1.441, 1.63, 7.308], [7.373, 2.01, 5.792], [2.531, 6.176, 7.322], [7.741, 3.559, 6.244], [5.068, 5.57, 7.602], [2.299, 7.861, 5.382], [6.284, 1.317, 8.064], [1.698, 0.246, 11.3], [1.118, 3.126, 9.583], [9.702, 8.731, 9.426], [4.574, 3.94, 12.065], [5.293, 10.113, 11.856], [8.574, 0.166, 7.334], [5.678, 8.964, 10.769], [7.752, 3.458, 7.899], [3.98, 9.951, 12.819], [6.791, 2.571, 8.946], [5.762, 3.74, 13.305], [8.12, 2.2, 11.747], [7.122, 0.737, 6.807], [2.515, 6.272, 5.705], [0.587, 4.054, 7.328], [1.878, 1.754, 18.541], [7.026, 2.968, 12.658], [3.804, 5.282, 9.796], [2.121, 0.061, 5.404], [1.067, 1.28, 5.739], [7.123, 6.414, 11.165], [4.037, 5.784, 5.228], [10.129, 0.573, 5.405], [1.859, 8.072, 9.59], [3.575, 5.255, 8.157], [0.416, 9.106, 6.829], [6.413, 5.058, 10.737], [7.108, 8.424, 6.408], [5.914, 7.478, 11.449], [5.492, 5.781, 6.042], [1.964, 9.177, 6.279], [7.621, 2.023, 10.22], [2.604, 5.576, 14.659], [1.657, 3.068, 8.044], [7.347, 8.009, 7.968], [0.524, 3.05, 11.098], [8.091, 6.847, 9.994], [6.373, 9.893, 6.249], [6.185, 5.145, 13.943], [3.355, 8.49, 12.541], [0.457, 8.225, 10.411], [0.985, 2.749, 5.03], [1.237, 5.369, 5.157], [9.427, 3.207, 11.55], [6.233, 7.219, 5.776], [6.572, 4.59, 5.716], [0.334, 4.105, 5.727], [7.132, 9.338, 10.133], [6.714, 0.571, 17.462], [2.04, 8.085, 22.219], [0.277, 3.152, 24.034], [3.789, 6.971, 22.506], [5.535, 5.565, 22.02], [9.152, 6.747, 18.298], [3.825, -0.042, 19.848], [7.293, 0.345, 23.971], [5.78, 0.609, 19.215], [3.785, 3.156, 24.032], [0.284, 0.343, 23.977], [3.783, 1.72, 22.508], [0.494, 4.292, 20.001], [0.289, 6.968, 22.512], [1.519, 5.22, 16.311], [7.281, 3.154, 24.03], [5.136, 7.39, 14.943], [0.651, 7.803, 13.82], [0.38, 6.813, 20.319], [10.029, 9.086, 16.829], [9.032, 4.304, 23.607], [7.304, 1.26, 20.304], [7.305, 7.706, 18.615], [2.027, 0.308, 22.022], [9.058, 0.15, 19.948], [4.638, 1.89, 17.974], [9.204, 5.538, 19.954], [2.031, 4.303, 23.607], [0.442, 7.865, 18.334], [5.533, 2.836, 22.212], [8.518, 0.082, 16.61], [3.782, 5.595, 23.974], [0.279, 1.718, 22.505], [3.795, 8.404, 24.034], [7.087, 6.991, 14.154], [3.563, 6.997, 20.324], [5.534, 4.305, 23.601], [7.289, 8.404, 24.032], [5.54, 8.088, 22.211], [4.072, 8.435, 19.044], [1.618, 1.986, 14.903], [9.032, 5.564, 22.026], [2.172, 5.444, 19.992], [0.311, 4.34, 14.737], [9.042, 9.556, 23.603], [9.043, 8.086, 22.219], [7.508, 6.734, 20.324], [0.177, 9.44, 19.79], [7.215, 8.331, 16.451], [0.294, 8.401, 24.04], [3.011, 3.906, 16.765], [-0.233, 2.843, 18.826], [1.814, 0.141, 19.792], [7.284, 1.72, 22.501], [5.542, 9.553, 23.602], [9.395, 1.117, 18.206], [5.938, 9.108, 19.434], [5.536, 0.311, 22.02], [7.28, 5.597, 23.979], [7.289, 6.971, 22.506], [3.786, 0.345, 23.976], [2.03, 2.832, 22.222], [9.038, 0.311, 22.016], [2.025, 5.56, 22.024], [1.755, 6.147, 18.181], [0.361, 3.618, 17.087], [4.376, 9.418, 17.034], [2.188, 8.972, 18.569], [0.283, 5.593, 23.984], [2.041, 9.554, 23.608], [8.314, 9.356, 18.694], [9.031, 2.838, 22.214], [0.158, 2.7, 15.487], [0.181, 1.472, 20.413], [8.638, 3.882, 19.094], [4.203, 10.098, 14.409], [9.296, 9.758, 14.64], [7.118, 0.401, 14.914], [10.263, 5.851, 12.928], [5.171, 1.033, 15.774], [8.919, 6.853, 14.913], [7.318, 8.792, 13.329], [0.928, 7.23, 16.265], [3.224, 2.897, 18.172], [9.242, 1.771, 15.682], [3.338, 3.9, 19.595], [1.268, 4.105, 12.068], [2.858, 0.574, 12.41], [5.331, 7.128, 17.91], [10.122, 8.165, 15.225], [2.826, 7.788, 14.449], [5.456, 8.186, 16.437], [2.677, 3.493, 13.712], [4.878, 2.807, 14.315]]}, "run_times": ["melt and quench of 2 cells with the learned potential PET-MAD, 64 runs (166 atoms): 2,104 to 4,694 s each on 4 vCPUs (AMD EPYC, Intel Xeon).", "r²SCAN relaxation in VASP, 128 runs (166 atoms): 551 to 18,823 s each on 16 vCPUs (AMD EPYC, Intel Xeon).", "HSE06 single point in VASP, 4 runs (166 atoms): 1,430 to 2,333 s each on 16 vCPUs (AMD EPYC, Intel Xeon)."]}